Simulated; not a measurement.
{"formula": "Ac4MgCr3O12", "space_group": "P-1", "property": "Bader charges", "method": {"name": "r²SCAN+U (U = 1 eV on Cr), with Bader's analysis of the density", "program": "our DFT code", "known_error": "In our tests on over 100 crystals, our DFT code's and VASP's mean charges of an element differed by 0.01 e in the median, and by about 0.3 e at most, in perchlorates, where our DFT code's match a calculation with all the electrons."}, "notes": ["Sites are numbered by element in the order of the structure's list, and are given only where an element's atoms differ by 0.05 e or more.", "A Bader charge is not an oxidation state: in a salt it's usually smaller, and in an alloy it also counts how the atoms share the space.", "Our own script averages the atoms' charges, and gives any maximum of the density on a bond between two like atoms of a non-metal or metalloid to those atoms.", "The values leave out spin–orbit coupling.", "The remaining notes are on the crystal's structure and ground state.", "In our tests on oxides, the gap in r²SCAN with a U missed measured ones by 0.5 eV on average, and was about as often too wide as too narrow.", "r²SCAN+U can choose the wrong magnetic order, or give one to a crystal that really has none."], "values": {"mean_charges_e": {"Mg": 1.75, "Cr": 1.92, "Ac": 2.27, "O": -1.38}, "charges_of_unlike_sites_e": {"Cr1": 1.85, "Cr2": 2.07, "Cr3": 1.85, "O1": -1.46, "O2": -1.37, "O3": -1.37, "O4": -1.37, "O5": -1.37, "O6": -1.36}, "mean_basin_volumes_Å3": {"Mg": 4.3, "Cr": 7.1, "Ac": 19.6, "O": 11.8}}, "structure": {"cell": {"a": 5.556, "b": 5.562, "c": 7.96, "alpha": 90.17, "beta": 90.25, "gamma": 89.89}, "sites": [["Mg", "1a", 0, 0, 0], ["Cr", "1b", 0, 0, 0.5], ["Cr", "1e", 0.5, 0.5, 0], ["Cr", "1h", 0.5, 0.5, 0.5], ["Ac", "2i", 0.0011, 0.4984, 0.2516], ["Ac", "2i", 0.4975, 0.0001, 0.749], ["O", "2i", 0.0132, 0.9788, 0.7468], ["O", "2i", 0.2257, 0.2763, 0.5045], ["O", "2i", 0.2803, 0.2418, 0.9956], ["O", "2i", 0.242, 0.7197, 0.016], ["O", "2i", 0.2759, 0.7739, 0.4837], ["O", "2i", 0.513, 0.4781, 0.2489]], "relaxed_in": "r²SCAN+U (U = 1 eV on Cr)", "starting_structure": "a guess, made by putting other elements into another crystal's structure, and relaxing or resizing it with learned potentials"}, "ground_state": {"method": "r²SCAN+U", "program": "our DFT code", "energy_above_hull_meV_per_atom": 3, "magnetic_order": "ferrimagnetic"}, "run_times": {"this_property": ["Our DFT code, r²SCAN+U single point with Bader charges (20 atoms, 168 k-points, spin-polarised): 91 s on 16 vCPUs (AMD EPYC)."]}}